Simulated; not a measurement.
{"material": "amorphous Si₇₅Ti₁₄Ca₁₁ oxide", "family": "silicate glasses and oxynitrides", "design": {"base": "Si", "second": "Ca", "second_percent": 11, "third": "Ti", "third_percent": 14, "fourth": null, "fourth_percent": 0, "nitrogen": 0}, "nominal_atomic_percent": {"Ca": 3.81, "O": 65.4, "Si": 25.95, "Ti": 4.84}, "method": "One cell of this glass, which learned potentials quenched from the melt and DFT then relaxed. One cell's values scatter about the glass's. Springs kept the hot anions from pairing. So fast a quench leaves more disorder than a real glass has, and the composition may really crystallise or unmix. VASP then calculated the cells in r²SCAN+rVV10 at one k-point, without spin. A cell counts as relaxed if no force is over 0.15 eV/Å. A learned potential proposes how the ions follow a strain or a field, and directions in which it slides are pinned. That can leave one cell's modulus a fifth too high. The moduli are Voigt's averages, an upper bound. Neighbours are counted within 1.32 times the cation's usual distance to its three nearest anions, and their means are over the cations. The mean bond length averages each kind of bond's median. The formation energy is from the elements' crystals and molecules, whose runs had their own cutoff and k-meshes, with no correction. The electrons' responses are plain r²SCAN's. The spectrum is of independent electrons on a finer mesh, with the empty bands raised by HSE06's shift. Tauc's line is fitted where α is 30,000 to 100,000 per cm, and no gap is given where it ends well below the cells' lowest transitions. The index is at 633 nm, from ε∞ in a finite field, with that spectrum's dispersion.", "check_against_measurements": {"summary": "Against measurements on dense films and bulk glasses of oxides and oxynitrides, this method's mean error, and its root-mean-square error in a change, were: density 1% low and 5% (45 cases); Young's modulus 18% low and 21% (29 cases); index 1% high and 3% (34 cases); dielectric constant κ 3% low and 37% (76 cases); Tauc gap 13% low and 23% (31 cases, and 1 with no value). Over amorphous materials of all sorts, they were 1% high and 2% for 50 bond lengths, and 1% high and 13% for 53 coordination numbers. No formation energy or thermal conductivity was compared.", "properties": {"density": {"bar": "met", "least_change_taken_as_resolved": "12%"}, "Young's modulus": {"bar": "missed, with an error in a change of 21% (23% among films), against a bar of 11% and 64% for predicting no change", "least_change_taken_as_resolved": "26%"}, "refractive index": {"bar": "missed, with an error in a change of 4.1% among films, against a bar of 3.5% and 19% for predicting no change", "least_change_taken_as_resolved": "7%"}, "dielectric constant κ": {"bar": "missed, with an error in a change of 37% (45% among films), against a bar of 15% and 90% for predicting no change", "least_change_taken_as_resolved": "57%"}, "Tauc gap": {"bar": "missed, with an error in a change of 23%, against a bar of 9% and 39% for predicting no change", "least_change_taken_as_resolved": "26%"}, "mean bond length": {"bar": "missed, with an error in a change of 2.7% among films, against a bar of 2% and 22% for predicting no change", "least_change_taken_as_resolved": "4%"}, "mean coordination number": {"bar": "missed, with an error in a change of 13% (15% among films), against a bar of 10% and 69% for predicting no change", "least_change_taken_as_resolved": "17%"}}}, "atoms_in_the_cell": {"Ca": 4, "O": 66, "Si": 26, "Ti": 5}, "density_g_per_cm3": 2.458, "youngs_modulus_gpa": 57.551, "mean_coordination": 4.286, "mean_bond_length_angstrom": 1.779, "formation_energy_ev_per_atom": -3.051, "static_dielectric_constant": 5.757, "refractive_index": 1.583, "tauc_gap_ev": 5.144, "bulk_modulus_gpa": 30.804, "shear_modulus_gpa": 24.209, "electronic_dielectric_constant": 2.459, "hse06_gap_between_levels_at_gamma_ev": 4.55, "failures": [], "structure_from_the_learned_potential": {"cubic_cell_side_angstrom": 11.466, "positions_angstrom": {"Ca": [[0.837, 2.854, 8.111], [2.281, 4.6, 5.438], [2.323, 9.403, 5.163], [1.6, 8.179, 8.568]], "O": [[5.916, 9.895, 2.451], [11.034, 0.798, 7.515], [7.225, 3.192, 2.786], [3.878, 0.266, 11.077], [1.673, 1.115, 9.454], [9.62, 5.498, 7.952], [4.54, 10.491, 5.909], [5.592, 5.309, 2.023], [7.457, 4.054, 7.354], [5.019, 1.643, 6.302], [10.976, 7.517, 7.287], [8.211, 10.766, 10.274], [7.579, 1.782, 10.664], [7.555, 7.656, 9.255], [10.239, 8.743, 5.161], [8.234, 8.671, 0.209], [9.846, 2.989, 7.703], [10.529, 6.631, 2.804], [9.956, 9.953, 7.493], [9.221, 4.438, 3.46], [7.147, 6.413, 0.125], [1.026, 6.542, 10.06], [8.13, 11.081, 1.419], [3.317, 1.498, 1.797], [11.099, 2.249, 4.757], [0.354, 4.645, 3.953], [10.378, 10.384, 0.185], [5.634, 8.459, 10.786], [1.331, 7.88, 3.35], [4.846, 4.192, 7.044], [3.93, 10.64, 8.448], [6.125, 0.469, 4.223], [3.365, 10.347, 1.803], [0.434, 7.932, 0.817], [1.386, 0.107, 0.564], [10.141, 5.937, 5.416], [1.856, 2.709, 3.55], [8.304, 8.044, 6.812], [8.998, 1.183, 5.831], [8.318, 10.034, 3.961], [3.335, 8.463, 7.062], [3.478, 0.713, 4.322], [6.379, 4.891, 5.038], [5.931, 8.995, 7.618], [10.185, 1.13, 10.219], [6.345, 3.957, 11.321], [10.622, 11.212, 4.29], [2.869, 8.074, 10.837], [3.328, 5.814, 3.956], [0.346, 10.272, 9.293], [4.644, 6.051, 11.129], [10.567, 9.203, 2.645], [8.534, 4.038, 9.807], [8.373, 0.935, 8.3], [8.925, 1.566, 3.263], [8.793, 3.392, 0.88], [1.064, 10.069, 6.819], [0.664, 5.042, 7.022], [10.773, 2.866, 2.256], [6.296, 6.408, 7.247], [4.374, 7.92, 1.494], [4.282, 2.149, 8.75], [2.647, 2.852, 6.797], [3.846, 8.602, 3.714], [2.281, 6.259, 1.212], [4.416, 3.082, 3.67]], "Si": [[9.525, 1.428, 7.317], [9.907, 1.183, 4.492], [8.766, 10.194, 0.223], [9.82, 8.554, 6.708], [7.165, 7.829, 10.811], [4.191, 2.7, 7.229], [0.009, 7.886, 2.377], [3.294, 1.995, 3.315], [8.797, 4.161, 8.234], [4.853, 0.47, 5.214], [7.814, 3.32, 11.08], [6.994, 7.786, 7.735], [8.971, 3.106, 2.487], [6.26, 4.905, 6.643], [5.924, 5.392, 0.446], [9.914, 9.785, 3.986], [11.413, 10.666, 7.742], [10.799, 5.907, 6.919], [8.596, 0.807, 9.898], [0.285, 3.066, 3.491], [1.562, 7.066, 11.438], [10.379, 5.46, 3.894], [4.445, 9.591, 7.313], [2.959, 0.184, 0.925], [4.439, 9.31, 2.406], [4.347, 7.637, 11.332]], "Ti": [[2.969, 6.996, 2.815], [7.2, 11.046, 2.995], [0.085, 11.422, 10.736], [3.406, 0.672, 9.383], [5.915, 4.146, 3.415]]}}, "structure_relaxed_by_dft": {"cubic_cell_side_angstrom": 11.387, "positions_angstrom": {"Ca": [[0.83, 2.857, 8.163], [2.267, 4.517, 5.434], [2.321, 9.413, 5.047], [1.628, 8.13, 8.475]], "O": [[5.921, 9.81, 2.409], [10.988, 0.823, 7.481], [7.126, 3.202, 2.765], [3.869, 0.13, 11.026], [1.671, 1.106, 9.474], [9.531, 5.492, 7.917], [4.554, 10.407, 5.848], [5.444, 5.289, 1.984], [7.395, 4.011, 7.242], [5.006, 1.629, 6.293], [10.926, 7.486, 7.251], [8.18, 10.643, 10.207], [7.505, 1.727, 10.623], [7.574, 7.608, 9.203], [10.215, 8.702, 5.114], [8.201, 8.573, 0.271], [9.78, 2.987, 7.644], [10.444, 6.597, 2.761], [9.904, 9.917, 7.445], [9.136, 4.419, 3.451], [7.067, 6.331, 0.12], [1.055, 6.438, 9.935], [8.144, 11.019, 1.414], [3.404, 1.485, 1.781], [10.994, 2.284, 4.721], [0.362, 4.633, 3.902], [10.366, 10.267, 0.162], [5.616, 8.413, 10.681], [1.333, 7.863, 3.281], [4.779, 4.172, 7.014], [3.835, 10.53, 8.364], [6.074, 0.515, 4.154], [3.327, 10.264, 1.91], [0.407, 7.863, 0.752], [1.382, 0.13, 0.65], [10.076, 5.916, 5.391], [1.82, 2.652, 3.467], [8.255, 8.0, 6.741], [8.929, 1.154, 5.791], [8.257, 9.996, 3.969], [3.321, 8.367, 6.936], [3.428, 0.703, 4.328], [6.288, 4.939, 4.988], [5.9, 8.946, 7.605], [10.128, 1.122, 10.171], [6.214, 3.891, 11.224], [10.578, 11.164, 4.218], [2.825, 8.057, 10.733], [3.277, 5.725, 3.936], [0.397, 10.201, 9.229], [4.567, 6.021, 10.978], [10.464, 9.155, 2.583], [8.402, 4.002, 9.717], [8.316, 0.93, 8.257], [8.82, 1.561, 3.233], [8.681, 3.408, 0.861], [1.089, 10.029, 6.738], [0.665, 4.999, 6.997], [10.666, 2.856, 2.206], [6.244, 6.368, 7.252], [4.342, 7.874, 1.447], [4.281, 2.114, 8.753], [2.608, 2.775, 6.811], [3.887, 8.464, 3.717], [2.257, 6.204, 1.187], [4.359, 3.076, 3.723]], "Si": [[9.466, 1.423, 7.269], [9.828, 1.192, 4.45], [8.758, 10.086, 0.238], [9.771, 8.518, 6.657], [7.142, 7.76, 10.75], [4.16, 2.663, 7.23], [0.0, 7.847, 2.317], [3.276, 1.974, 3.299], [8.71, 4.144, 8.157], [4.834, 0.479, 5.183], [7.698, 3.282, 10.993], [6.972, 7.743, 7.7], [8.875, 3.104, 2.459], [6.186, 4.893, 6.596], [5.811, 5.339, 0.411], [9.855, 9.736, 3.943], [11.374, 10.613, 7.689], [10.728, 5.877, 6.893], [8.543, 0.775, 9.851], [0.267, 3.06, 3.434], [1.546, 6.996, 11.32], [10.302, 5.442, 3.866], [4.415, 9.499, 7.236], [2.964, 0.152, 0.969], [4.447, 9.214, 2.416], [4.309, 7.613, 11.208]], "Ti": [[2.954, 6.919, 2.79], [7.173, 11.003, 2.961], [0.137, 11.357, 10.68], [3.393, 0.627, 9.354], [5.82, 4.161, 3.393]]}}, "run_times": ["melt and quench on the learned potential PET-MAD-S 1.6 (with VASP's single points, to correct its pressure), 6 runs (98 to 101 atoms): 9,256 to 19,750 s each on 4 vCPUs (AMD EPYC).", "r²SCAN+rVV10 relaxation in VASP, 6 runs (98 to 101 atoms): 525 to 946 s each on 16 vCPUs (AMD EPYC, Intel Xeon).", "r²SCAN response to a field in VASP, 4 runs (99 to 101 atoms): 1,480 to 2,068 s each on 16 vCPUs (AMD EPYC, Intel Xeon).", "r²SCAN+rVV10 force constants in VASP, 4 runs (99 to 101 atoms): 455 to 1,275 s each on 16 vCPUs (AMD EPYC, Intel Xeon).", "r²SCAN+rVV10 elastic constants in VASP, 6 runs (98 to 101 atoms): 926 to 1,623 s each on 16 vCPUs (AMD EPYC, Intel Xeon).", "HSE06 levels in VASP, 4 runs (99 to 101 atoms): 166 to 237 s each on 16 vCPUs (AMD EPYC).", "r²SCAN optical spectrum in VASP, 4 runs (99 to 101 atoms): 483 to 1,072 s each on 16 vCPUs (AMD EPYC).", "r²SCAN response to a field in VASP (again, by damped steps, as the Born charges had missed their sum rule) (99 atoms): 2,850 s on 16 vCPUs (AMD EPYC)."]}